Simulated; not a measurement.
{"formula": "ZrCo6Al5", "space_group": "Cmmm", "property": "plasma frequency and Fermi velocity", "method": {"name": "r²SCAN", "program": "The DFT code and BoltzTraP2 26.3.1", "known_error": "In our tests on 28 metals, its plasma frequencies missed the measured ones by 13% in the median and were mostly too high, most of all in the magnets Fe and FeSn, at 1.7 and 2.6 times the measured."}, "notes": ["BoltzTraP2 interpolated the bands from 240 irreducible k-points. The sums over the Fermi surface are at 300 K, without spin–orbit coupling. The plasma frequency is Drude's, unscreened. All electrons are taken to have one mean free path λ, which isn't calculated. Correlations that make electrons heavier are left out.", "These are the figures of the magnetic order that is given, and can change much with that order.", "The remaining notes are on the crystal's structure and ground state.", "r²SCAN puts the magnetic metals Cr, Fe and Co too low in energy beside many of their compounds, so one that has been made can seem unstable, most of all where that element is among its competing phases.", "r²SCAN can give a metal moments that are too large, or that the real one lacks, and can choose the wrong order."], "structure": {"cell": {"a": 4.139, "b": 12.425, "c": 5.738}, "sites": [["Zr", "2a", 0, 0, 0], ["Co", "4l", 0, 0.5, 0.2625], ["Co", "8n", 0, 0.1697, 0.2578], ["Al", "2d", 0, 0, 0.5], ["Al", "4i", 0, 0.3295, 0], ["Al", "4j", 0, 0.3343, 0.5]], "relaxed_in": "r²SCAN", "starting_structure": "a calculated one from the Alexandria database"}, "values": {"plasma_frequency_eV": 3.71, "rms_fermi_velocity_1e5_m_per_s": 5.08, "resistivity_times_mean_free_path_1e-16_ohm_m2": 18.6, "lowest_plasma_frequency_eV": 2.18, "highest_plasma_frequency_eV": 4.43, "resistivity_times_mean_free_path_along_best_axis_1e-16_ohm_m2": 13.0, "resistivity_times_mean_free_path_along_worst_axis_1e-16_ohm_m2": 51.9}, "ground_state": {"method": "r²SCAN", "program": "dft", "energy_above_hull_meV_per_atom": 54, "magnetic_order": "antiferromagnetic"}, "notes_on_the_results": {"notes": ["The plasma frequency is 4.43 eV along a, 4.10 along b and 2.18 along c, with a root mean square of 3.71. On their own k-mesh, these sums have 0.25 states per eV and atom at the Fermi level.", "The resistivity times λ is 13.0 × 10⁻¹⁶ Ω m² along a, 15.3 along b and 51.9 along c, with a harmonic mean of 18.6."]}, "run_times": {"this_property": ["r²SCAN single point with band energies, 3 runs (12 atoms, 576 k-points, spin-polarised): from 34 s (bands at 240 k-points) to 50 s (bands at 320 k-points) on 16 vCPUs (AMD EPYC), summing to 2.0 min.", "BoltzTraP2, band interpolation and Boltzmann transport, 2 runs (12 atoms, 8 bands): 5 s (99 irreducible k-points) and 5 s (240 irreducible k-points) on 4 vCPUs (AMD EPYC).", "Together these used 32 vCPU-minutes."]}}